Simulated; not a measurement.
{"step": "IrF5* → IrF4* + F*", "face": "Ir(100)", "about": "Part of a network of reactions for the thermal atomic layer deposition of Ir on itself. The slab was cut from the crystal at rev-vdW-DF2's lattice (a = 3.859 Å), and is 7.7 Å thick, with its lowest 60% of atoms held. In rev-vdW-DF2 its surface energy is 22% above that of the lowest face that was tried, (111). In rev-vdW-DF2's tests of this slab with Cl, CO and an adatom, a finer k-mesh than the energies' moved an energy of adsorption by up to 0.009 eV (0.5%), a wider cell (where the site was the same) by 0.02 eV (0.9%), and more held layers by 0.06 eV (3.3%), where the percentages are of those energies' mean size. This face is as it was cut. A real clean Ir(100) takes on a denser, nearly hexagonal top layer, which many adsorbates undo, and which wasn't calculated.", "method": "Plane-wave PAW DFT in our DFT code. rev-vdW-DF2 made the structures and vibrations, from starts that learned potentials proposed, and r²SCAN+rVV10, optB88-vdW and RPBE are single points on those structures. optB88-vdW is close kin to rev-vdW-DF2, so their agreement shows little, and RPBE has no dispersion, so it binds large fragments too weakly. A star marks what is adsorbed. Each fragment is alone in its cell on a clean face, where a film that grows is crowded and rough. Energies are electronic, with no zero-point energy unless they say so. The slab is Ir80, with its lowest 48 atoms held, in a cell of 1.19 nm² by 25 Å, with a dipole correction. Its k-mesh is 2×2 shifted for structures and 3×3 shifted for energies, which are extrapolated from a Gaussian smearing of 0.2 eV. Each energy had a search for lower electronic states. rev-vdW-DF2's also tested for a magnet, and the other methods have spin only where it found one. Wavenumbers are with the slab held still, so by the reduced mass the stretch of a bond to one of its atoms is too low, by up to about half where that atom is much the lighter. Reactants and products are each at their lowest found, and apart, from runs that aren't among those timed here. Atoms count as bonded within 1.22 times the sum of their covalent radii plus 0.1 Å, and hollows of different stacking aren't told apart.", "search": "The learned potential PET-MAD began 18 scans and 40 guesses with the bonds half made, and refined the lowest, which it also tried at 24 other places. Another learned potential climbed from 32 copies of the lowest tops. DFT tried 3 of the lowest paths, and a lower one may exist. Moves between sites and conformers are taken to be faster than the step. One calculator jumped between all these structures, which is the likely cause of any warning on its trajectory's energy.", "known_errors": ["Against 15 barriers of small molecules on Ru, Rh, Ir and NiAl, derived from measurements (three are those of functionals that match molecular beams, one of them RPBE), the mean absolute error was 0.41 eV (46% of the mean size) in rev-vdW-DF2, 0.50 (55%) in r²SCAN+rVV10, 0.35 (39%) in optB88-vdW and 0.16 (18%) in RPBE. On average rev-vdW-DF2 put the 7 from the gas 0.56 eV (77%) too low, the 5 splittings on the surface 0.29 eV (31%) too low and the 3 recombinations 0.28 eV (22%) too high. In rev-vdW-DF2, 29 differences between them of over 0.2 eV (0.87 on average) were 58% off, and 86% had the right sign. So rev-vdW-DF2 missed our pass mark (0.2 eV and 25%, with differences under 50% off and 85% right in sign). RPBE met it. Trends between faces are barely tested. No measured case had a halogen, a precursor or a large ligand, or was on Mo or a silicide.", "In all 26 whole reactions that were checked against tabulated enthalpies (of metal halides, carbonyls and RuO₄), all four methods put the way from the gaseous precursor to the film too far uphill, by a mean 1.6 to 1.9 eV a molecule (47% to 57% of the mean size). Their spread doesn't show this error, and how it's shared among the steps is unknown.", "A random 162 steps were searched again on PET-MAD alone, about three times as hard and from another seed. In rev-vdW-DF2 its top was over 0.1 eV lower (about 14% of a typical barrier) in 24, and that much higher in 11. Only 10 of the lower ones were converged saddles that lead to the products, and those were at most 0.5 eV lower.", "As a test of the program alone, VASP made r²SCAN+rVV10 single points on the same structures for 1099 steps of smaller fragments without spin. Its barriers differed from our DFT code's by a mean 0.004 eV (0.6% of their mean size), and by at most 0.03."], "outcome": "The top is a saddle that was converged on DFT's forces, with a negative curvature along its mode. DFT relaxations from its two sides gave the structures before and after it. Those could stop at 0.05 eV/Å, so either may be a shelf and no true minimum.", "top_above_the_reactants_eV": {"rev-vdW-DF2": 0.45, "r²SCAN+rVV10": 0.59, "optB88-vdW": 0.36, "RPBE": 0.39, "range": "0.23 eV, 51% of their mean size (0.23 eV without RPBE)"}, "reaction_energy_eV": {"rev-vdW-DF2": -0.4, "r²SCAN+rVV10": -0.47, "optB88-vdW": -0.51, "RPBE": -0.29, "range": "0.22 eV, 53% of their mean size (0.11 eV without RPBE)", "signs": "agree"}, "rates": {"about": "By transition-state theory, at kT/h over the highest in free energy of the top and the two sides, with no tunnelling, diffusion or count of equivalent paths. Where two fragments meet, a constant is per site, and is to be multiplied by both coverages. The adsorbate's atoms vibrate harmonically on a rigid slab, with imaginary modes and those under 50 cm⁻¹ raised to that, which understates the entropy of what is loosely bound.", "°C": [200, 300, 400], "forward": {"rev-vdW-DF2_zero_point_change_to_the_top_eV": -0.04, "rev-vdW-DF2_prefactor_over_the_top_at_300_°C_per_s": "9.3e+12", "log10_rate_constant_per_s": {"rev-vdW-DF2": [8.5, 9.3, 9.9], "r²SCAN+rVV10": [7.0, 8.1, 8.9], "optB88-vdW": [9.5, 10.1, 10.6], "RPBE": [9.1, 9.8, 10.3], "range": [2.5, 2.0, 1.7], "range_without_RPBE": [2.5, 2.0, 1.7]}}, "backward": {"rev-vdW-DF2_zero_point_change_to_the_top_eV": -0.01, "rev-vdW-DF2_prefactor_over_the_top_at_300_°C_per_s": "9.4e+12", "log10_rate_constant_per_s": {"rev-vdW-DF2": [3.9, 5.5, 6.6], "r²SCAN+rVV10": [1.7, 3.7, 5.1], "optB88-vdW": [3.7, 5.3, 6.5], "RPBE": [5.7, 7.0, 7.9], "range": [4.0, 3.3, 2.8], "range_without_RPBE": [2.2, 1.8, 1.5]}}}, "in_rev-vdW-DF2": {"apart": {"IrF5*": "Ir to 4 Ir; F to 1 Ir (×4)", "IrF4*": "Ir to 1 Ir; F to 1 Ir (×4)", "F*": "F to 2 Ir"}, "along_the_path": {"before": {"eV_against_the_top_on_the_structures_mesh": -0.43, "parting_Ir1–F4_Å": 2.03, "bonded": "Ir to 1 Ir; F to 1 Ir (×4)"}, "top": {"eV_against_the_top_on_the_structures_mesh": 0.0, "parting_Ir1–F4_Å": 2.64, "bonded": "Ir to 1 Ir; F to 1 Ir (×4)"}, "after": {"eV_against_the_top_on_the_structures_mesh": -0.58, "parting_Ir1–F4_Å": 4.38, "bonded": "Ir to 1 Ir; F to 1 Ir (×3); F to 2 Ir"}}, "at_the_top": {"bonds_to_the_slab_Å": {"Ir1–Ir(s)": [2.38], "F2–Ir(s)": [2.16], "F3–Ir(s)": [2.29], "F4–Ir(s)": [1.95], "F6–Ir(s)": [2.3]}, "own_bonds_Å": {"Ir1–F2": 2.0, "Ir1–F3": 2.03, "Ir1–F5": 1.9, "Ir1–F6": 2.03}, "bader_charge_e": -1.32, "bader_charges_e": {"Ir1": 1.46, "F2": -0.56, "F3": -0.58, "F4": -0.56, "F5": -0.51, "F6": -0.58}, "work_function_eV": {"clean": 5.81, "with_it": 6.54}, "d_band_centre_of_the_bonded_atoms_when_clean_eV": -2.02, "largest_move_of_a_slab_atom_Å": 0.1, "wavenumbers_cm-1": "117i 48 71 74 92 124 156 173 187 194 202 249 277 423 433 445 513 584", "structure_Å": "Ir1 0.00 0.00 2.37; F2 0.00 1.98 2.09; F3 -2.03 -0.02 2.25; F4 0.01 -2.61 1.97; F5 0.00 -1.09 3.93; F6 2.02 -0.02 2.25; Ir(s) 0.00 -0.14 -0.01; Ir(s) 0.00 2.61 0.03; Ir(s) -2.77 -0.16 0.09; Ir(s) 0.00 -2.95 0.05; Ir(s) 2.77 -0.16 0.09"}}, "run_times": ["a search for a fragment's poses with the learned potential PET-MAD (86 atoms): 729 s on 16 vCPUs (Intel Xeon).", "a search for a step's saddles with the learned potential PET-MAD (86 atoms): 989 s on 16 vCPUs (AMD EPYC).", "rev-vdW-DF2 search for a saddle and its ends in our DFT code, with the learned potential PET-MAD choosing the steps, 2 runs (86 atoms): 690 to 6,065 s each on 16 vCPUs (AMD EPYC, Intel Xeon).", "rev-vdW-DF2 relaxation of a slab in our DFT code (80 atoms): 58 s on 16 vCPUs (Intel Xeon).", "rev-vdW-DF2 single point on a slab in our DFT code, with a search for lower electronic states, 3 runs (80 to 86 atoms): 29 to 889 s each on 16 vCPUs (AMD EPYC, Intel Xeon).", "r²SCAN+rVV10 single point on a slab in our DFT code, with a search for lower electronic states, 2 runs (80 to 86 atoms): 193 to 406 s each on 16 vCPUs (AMD EPYC).", "optB88-vdW single point on a slab in our DFT code, with a search for lower electronic states, 2 runs (80 to 86 atoms): 49 to 156 s each on 16 vCPUs (AMD EPYC, Intel Xeon).", "RPBE single point on a slab in our DFT code, with a search for lower electronic states, 2 runs (80 to 86 atoms): 50 to 56 s each on 16 vCPUs (AMD EPYC).", "searches for saddles and their ends with a learned potential, and not DFT (86 atoms): 20 s on one shared H100.", "rev-vdW-DF2 force constants of an adsorbate by finite differences in our DFT code (86 atoms): 997 s on 16 vCPUs (AMD EPYC)."]}